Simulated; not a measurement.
{"formula": "LaAg2Si2", "space_group": "I4/mmm", "property": "Raman spectrum", "method": {"name": "harmonic modes at Γ, from force constants by perturbation theory in r²SCAN", "program": "The DFT code, with our own scripts for the modes and their symmetries", "known_error": "In our tests on 8 metals, half of 23 measured Raman lines were met within 2.1%, but three were 13 to 15% off."}, "notes": ["Only a few kinds of bond are examined in naming a mode's motion, so it may also stretch others.", "The lines' areas aren't calculated.", "The k-points can move a metal's low modes far: in our tests a denser mesh raised one by half in one metal, and made a large imaginary one real in another."], "caution": "Some of these results are doubtful; see the notes after them.", "structure": {"cell": {"a": 4.312, "c": 10.634}, "sites": [["La", "2a", 0, 0, 0], ["Ag", "4d", 0, 0.5, 0.25], ["Si", "4e", 0, 0, 0.39]], "relaxed_in": "r²SCAN", "starting_structure": "a measured one from the Crystallography Open Database"}, "values": {"lines_allowed_by_symmetry": 4, "strongest_line_cm-1": null, "strongest_line_percent_of_area": null, "strongest_line_efficiency_1e-9_per_cm_per_sr": null, "total_efficiency_1e-9_per_cm_per_sr": null, "lines": [{"frequency_cm-1": 94, "symmetry": "Eg", "kinetic_energy_and_motion": "Ag 89%"}, {"frequency_cm-1": 96, "symmetry": "B1g", "kinetic_energy_and_motion": "Ag 100%"}, {"frequency_cm-1": 256, "symmetry": "Eg", "kinetic_energy_and_motion": "Si 89%"}, {"frequency_cm-1": 422, "symmetry": "A1g", "kinetic_energy_and_motion": "Si 100%; stretches Si–Si"}], "optical_modes_by_where_symmetry_allows_them": {"Raman": "A1g + B1g + 2Eg", "infrared": "2A2u + 2Eu"}}, "ground_state": {"method": "r²SCAN", "program": "dft", "energy_above_hull_meV_per_atom": 0, "magnetic_order": "none"}, "notes_on_the_results": {"notes": ["In r²SCAN the crystal has no gap, so any laser would be in resonance.", "A separate calculation of its harmonic spectrum, by frozen waves, found no imaginary mode at its own wavevectors."]}, "run_times": {"this_property": ["r²SCAN DFPT Γ-point phonons with their ground state (5 atoms, 864 k-points): 1.7 min on 16 vCPUs (AMD EPYC)."]}}